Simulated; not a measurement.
{"formula": "Li2Tl2SeS3", "space_group": "C2", "property": "spin–orbit splittings at the band edges", "method": {"name": "r²SCAN with spin–orbit coupling", "program": "dft", "known_error": "In our tests on 11 semiconductors with no atom heavier than tellurium, r²SCAN's split-off energies were typically 5% under the measured ones (in Carrier and Wei, arXiv:cond-mat/0403409), while its gaps are usually too narrow, and its spin splittings have had only one test against measurement (Sakano et al., arXiv:1205.3005)."}, "notes": ["The bands, and so the gap, were made self-consistent with spin–orbit coupling, with no atom moved.", "Coordinates of k are in the reciprocal axes of the conventional cell.", "The remaining notes are on the crystal's structure and ground state.", "The gap in r²SCAN is typically 20 to 30% too narrow, by our tests."], "structure": {"cell": {"a": 13.022, "b": 5.77, "c": 5.852, "beta": 116.47}, "sites": [["Li", "4c", 0.1323, 0, 0.8681], ["Tl", "4c", 0.1249, 0.5151, 0.3777], ["Se", "2a", 0, 0.2317, 0], ["S", "2b", 0, 0.7793, 0.5], ["S", "4c", 0.2497, 0.763, 0.2385]], "relaxed_in": "r²SCAN", "starting_structure": "a calculated one from the Open Quantum Materials Database"}, "values": {"r²SCAN_gap_without_the_coupling_eV": 1.42, "r²SCAN_gap_with_the_coupling_eV": 1.4, "valence_top_at": "near k = (0.02, 0, 0)", "conduction_bottom_at": "near k = (0.02, 0, 0)", "valence_split_off_energy_eV": 0.15, "valence_spin_splitting_meV": 6, "valence_spin_splitting_coefficient_α_eV_Å": 0.3, "conduction_spin_splitting_meV": 4, "conduction_spin_splitting_coefficient_α_eV_Å": 0.19}, "ground_state": {"method": "r²SCAN", "program": "dft", "energy_above_hull_meV_per_atom": 4, "magnetic_order": "none"}, "notes_on_the_results": {"notes": ["Without the coupling, the valence edge at Γ has three levels within 125 meV. With it, the second pair of levels there lies 91 meV lower than the first, and the third 219 meV lower. That fits one threefold level which the crystal field has split, with a split-off energy of 151 meV, though the levels' orbitals weren't examined.", "Without the coupling, the conduction edge isn't a threefold level that lies clear of the other bands, so it gets no split-off energy.", "Spins at the valence edge: the band's two branches lie 5.5 meV apart. The edge lies 0.011 Å⁻¹ from Γ, where time reversal makes them meet, and 1.5 meV higher than the band there. Near Γ they part by 2αk, with a linear coefficient α of 0.30 eV Å along [3 0 −2], 0.11 roughly along [1 0 3], and next to nothing at right angles to both. The spins keep mostly to one axis, roughly along [1 0 3]. Their component along it makes up 92% of their squared length, with each direction of k weighted by its splitting squared. But the spin–orbit field that splits the branches keeps less to one axis than the spins do, since they follow it more fully along some axes than along others. The field's share, which is the largest α² over the sum of α² along α's three principal axes, is 89%, and counts as the overall share. Rashba's pattern makes up 76% of the spins' squared length, with the same weights.", "Spins at the conduction edge: the band's two branches lie 3.6 meV apart. The edge lies 0.011 Å⁻¹ from Γ, where time reversal makes them meet, and under 1 meV lower than the band there. Near Γ they part by 2αk, with a linear coefficient α of 0.19 eV Å along [1 0 −1], 0.13 along [1 0 3], and next to nothing at right angles to both. The spins circle round the point at right angles to k, in Rashba's pattern. Their component along any one axis makes up at most 65% of their squared length, with each direction of k weighted by its splitting squared. Rashba's pattern makes up 92% of the spins' squared length, with the same weights."]}, "run_times": {"this_property": ["r²SCAN+SOC single point with band energies (8 atoms, 48 k-points, with a search for the band edges over many further k-points): 24 s on 16 vCPUs (Intel Xeon)."]}}